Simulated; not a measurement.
{"formula": "SrCuSb", "space_group": "P6_3/mmc", "property": "point defect", "of": {"defect": "Nd on Sr's site"}, "method": {"name": "HSE06 supercell at one k-point, with the atoms held where r²SCAN+rVV10 left them after a search in PBEsol, and corrected for its size, with the 4f electrons of Nd held in the core, as many as Nd³⁺ has", "program": "VASP 6.6.1, with our DFT code for the band gap and the permittivities, our DFT code for the step to the valence-band top, and pydefect 0.10.1 for the correction", "known_error": "This sort of defect wasn't checked systematically, but donors' levels deeper than 0.1 eV were 0.3 eV from measured ones on average, and anion vacancies' 0.5 eV; any level at which the 4f shell of Nd gains or loses an electron is missing, and so is any charge that needs one; those tests had no host whose gap r²SCAN closes. Any check of this hybrid's levels against measurement, here or in the notes, used r²SCAN's step from the supercell's highest filled level to the valence-band top. None was repeated with the hybrid's own step, which is used here. That step is calculated in our DFT code, and is taken to be the same in VASP."}, "notes": ["Each charge's spin was chosen at a k-point that splits degenerate levels, and in PBEsol unless another came close there, so a higher one may be the true one. Only the nearest neighbours are listed, so longer bonds may be left out."], "caution": "Some of these results are doubtful; see the notes after them.", "structure": {"cell": {"a": 4.494, "c": 8.806}, "sites": [["Sr", "2a", 0, 0, 0], ["Cu", "2c", "1/3", "2/3", 0.25], ["Sb", "2d", "1/3", "2/3", 0.75]], "relaxed_in": "r²SCAN+rVV10", "starting_structure": "a calculated one from the Materials Project"}, "values": {"host_band_gap_eV": 0.4, "stable_charges": [1, 0], "further_charges_may_be_stable": true, "transition_levels": [{"charges": "+1/0", "above_valence_band_eV": null, "below_conduction_band_eV": null}]}, "ground_state": {"method": "r²SCAN+rVV10", "program": "our DFT code", "energy_above_hull_meV_per_atom": 0, "magnetic_order": "none"}, "notes_on_the_results": {"notes": ["Charges from +1 to −3 were calculated, in a supercell of 48 atoms whose images lie 11.8 Å apart. There, at one mean-value k-point, away from Γ, VASP relaxed 19 defect structures with PBEsol, and then, with r²SCAN+rVV10, the best at each charge that the defect held. A relaxation stops, often at its first step in the second functional, once it is predicted to gain under 4 meV more in the first or 8 meV in the second, and that gain is counted. One that runs out of steps may have up to 50 meV left. The size correction (after Kumagai and Oba) uses a static permittivity of 16.2 to 18.4 by axis. That permittivity may not be converged.", "VASP then ran HSE06 on four of the defect's structures and on the perfect cell, with the atoms held. Those are the states that were stable in r²SCAN or might become so, and the hybrid hasn't tested any other charge. The valence-band top is the perfect cell's highest level, moved by HSE06's own step from its k-point to the true top, and the gap of 0.4 eV is HSE06's by our DFT code. Spin–orbit coupling is left out, and may narrow that gap by up to a few tenths of an eV. The step from the perfect cell's highest filled level to the valence-band top is 0.64 eV, by two HSE06 runs in our DFT code on r²SCAN+rVV10's structures: the perfect supercell at its one k-point, and the crystal's own cell on a k-mesh. Having only one k-point shifts that level, usually downwards through the exact exchange, and counting the step from it cancels that error.", "A carrier is widely spread in the hybrid. In so small a cell its exchange with itself and the size correction then make its level too deep, so that isn't settled.", "A charge of −1 isn't counted, since its last carriers are probably the band's own, which only so small a cell holds near the defect.", "As the Fermi level rises through the gap, the defect's charge seems to go from +1 to 0, then −1. (+1/0) isn't settled, and came out 0.15 eV above the valence-band top and 0.26 eV below the conduction-band bottom. (0/−1) isn't settled, and came out 0.32 eV above the valence-band top and 0.08 eV below the conduction-band bottom.", "Counting from the valence-band top, the study from r²SCAN+rVV10's energies, in the same gap, has (+1/0) at 0.24 eV.", "At a charge of +1, it has 6 Sb at 3.33 Å, 6 Cu at 3.34 Å and 8 Sr at 4.37 to 4.53 Å, where Sr had 6 Cu at 3.40 Å, 6 Sb at 3.40 Å and 8 Sr at 4.40 to 4.49 Å. At a charge of 0, with one unpaired electron and 48% of the atoms' spin on one Nd, it has 6 Cu at 3.31 to 3.36 Å, 6 Sb at 3.37 Å and 8 Sr at 4.40 to 4.51 Å, where Sr had 6 Cu at 3.40 Å, 6 Sb at 3.40 Å and 8 Sr at 4.40 to 4.49 Å. At a charge of −1, with two unpaired electrons and 43% of the atoms' spin on one Nd, it has 6 Cu at 3.33 Å, 6 Sb at 3.39 Å and 8 Sr at 4.42 to 4.48 Å, where Sr had 6 Cu at 3.40 Å, 6 Sb at 3.40 Å and 8 Sr at 4.40 to 4.49 Å.", "At a charge of 0 and −1 a carrier has a wide orbital, which in so small a cell gains up to 0.11 eV too much by exchange with itself, so it may be bound that much less.", "The 4f electrons of Nd are held in the core, so any band edge, level or trapping that they would bring is left out. At a charge of −1 the extra electrons spread widely from each of the search's usual starting structures that settled in PBEsol, whose conduction band lies too low. So four distorted starting structures were relaxed again at a k-point where that band lies 0.11 eV higher. None gave a settled structure with those electrons localised in the gap. A DX centre isn't ruled out.", "The remaining notes are on the crystal's structure and ground state.", "In r²SCAN+rVV10, a gap as narrow as this crystal's is often half the real one, or less."]}, "run_times": {"this_property": ["Our DFT code, r²SCAN single point, 2 runs (6 atoms): 6 s (75 k-points) and 8 s (405 k-points) on 4 vCPUs (AMD EPYC).", "Our DFT code, r²SCAN single point with band energies, 4 runs (6 atoms, 196 k-points): from 8 s (bands at 12 k-points) to 12 s (bands at 77 k-points) on 4 vCPUs (AMD EPYC), summing to 36 s.", "Our DFT code, HSE06 single point with band energies, 2 runs (6 atoms, 108 k-points): 23 s (bands at 1 k-point) and 45 s (bands at 3 k-points) on 16 vCPUs (AMD EPYC).", "Our DFT code, r²SCAN DFPT Γ-point phonons, permittivity and Born charges with their ground state (6 atoms, 405 k-points, 1,372-point k-mesh for the density and further k-points of its own for the field's response): 2.2 min on 16 vCPUs (AMD EPYC).", "pydefect, finite-size charge corrections, 25 runs: 2 to 3 s each on 4 vCPUs, summing to 54 s.", "Our DFT code, HSE06 single point of the perfect supercell for the step to the valence-band top (48 atoms, 1 k-point): 34 s on 16 vCPUs (Intel Xeon).", "Our DFT code, HSE06 single point with band edges for the step to the valence-band top (6 atoms, 147 k-points): 17 s on 16 vCPUs (Intel Xeon).", "Its runs, timed or not, include those on the perfect crystal, and the semilocal search for the defect's structures."]}}